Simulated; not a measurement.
{"formula": "Mg5Au", "space_group": "P-62m", "property": "orbital make-up of the electronic states", "method": {"name": "r²SCAN, with Löwdin's projections of the states", "program": "our DFT code", "known_error": "In our tests on 61 crystals, our DFT code and VASP agreed within 0.05 eV on a centre and 1 point on a share nine times in ten, but another choice of orbitals often changes a share by 10 to 60% of itself, and typically moves a centre by 0.1 eV, or by 0.3 for an early metal's d and 0.7 for a metal's p."}, "notes": ["Our DFT code projects the states on free atoms' orbitals, made orthogonal by Löwdin's method, and our own script averages over energy, so counts and shares are approximate.", "A shell's centre is the mean energy of the middle 80% of its filled states, over all its element's atoms, and its marks are the means around their 10% and 90% points. Its count includes its share of the bonds, so a formally empty shell has one too.", "Energies are from the Fermi level, and states are counted down to −12 eV. A shell may have gaps between its marks, so its centre is a mean and needn't be a level. Weight in a distant band can pull a mark far out, and the centre too.", "Densities of states are of both spins, and are converged to about 5%, except beside narrow peaks and in dips. Those at the Fermi level are averaged over about 0.1 eV, so beside a steep edge they take in its tail.", "These states are calculated without spin–orbit coupling, which would split Au 5d."], "caution": "Some of these results are doubtful; see the notes after them.", "structure": {"cell": {"a": 5.314, "c": 4.87}, "sites": [["Mg", "2c", "1/3", "2/3", 0], ["Mg", "3g", 0.3164, 0, 0.5], ["Au", "1a", 0, 0, 0]], "relaxed_in": "r²SCAN", "starting_structure": "a calculated one from the Open Quantum Materials Database"}, "values": {"filled_shells": {"Au 5d": {"electrons_per_atom": 9.8, "centre_eV": -5.01, "lower_mark_eV": -5.4, "upper_mark_eV": -4.3}}, "states_at_the_fermi_level_per_eV_per_atom": 0.26, "mean_states_per_eV_per_atom_in_ranges_from_the_fermi_level": {"−1.5 to 0 eV": 0.35, "−0.3 to 0 eV": 0.3, "0 to 0.3 eV": 0.22, "0 to 1.5 eV": 0.3}, "shares_at_the_fermi_level_percent": {"Au 5d": 2, "the rest": 98}, "states_at_the_fermi_level_per_eV_per_atom_of_its_element": {"Au 5d": 0.026}}, "ground_state": {"method": "r²SCAN", "program": "our DFT code", "energy_above_hull_meV_per_atom": 67, "magnetic_order": "none"}, "notes_on_the_results": {"notes": ["Within 1.5 eV of the Fermi level the density of states, per eV and atom and averaged over about 0.1 eV, is highest (0.46) at +1.45 eV. Within 1.5 eV of the Fermi level it is lowest (0.22) at +0.20 eV.", "The rest of the states lies in shells that aren't named, such as most elements' outer s, or in no orbital, as between the atoms. At the Fermi level it is so large that the named shells are a poor description. Most metals' empty p shells aren't projected on, so their neighbours' counts and shares take in part of that weight."]}, "run_times": {"this_property": ["Our DFT code, r²SCAN single point with density of states (6 atoms, 448 k-points, 14×14×14 k-mesh for the density of states): 26 s on 4 vCPUs (AMD EPYC)."]}}